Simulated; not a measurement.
{"formula": "CaSeF6", "space_group": "R-3", "property": "refractive index and optical absorption", "method": {"name": "r²SCAN by independent particles, moved to HSE06's gap, without excitons, local fields, phonons or spin–orbit coupling", "program": "dft", "known_error": "In our tests on 54 crystals with direct gaps over 1.2 eV, it missed the refractive index measured below the gap by 3% on average, while Abbe numbers were about a quarter too high, and absorption near the edge was often only half the measured."}, "notes": ["The onsets rest on HSE06's gap, which is too narrow in such halides, and leave out excitons, which lower a real edge and so take back part of that error. In our tests on five, that gap lay from 1.5 eV under the measured edge of absorption to 0.3 above it.", "Coordinates of k are in the reciprocal axes of the conventional cell.", "The remaining notes are on the crystal's structure and ground state.", "The gap of a halide in r²SCAN is typically 25 to 35% too narrow, by our tests."], "caution": "Some of these results are doubtful; see the notes after them.", "structure": {"cell": {"a": 5.38, "c": 14.779}, "sites": [["Ca", "3a", 0, 0, 0], ["Se", "3b", 0, 0, 0.5], ["F", "18f", 0.03, 0.385, 0.2432]], "relaxed_in": "r²SCAN", "starting_structure": "a calculated one, made by putting other elements into a structure from the Materials Project or the Crystallography Open Database and relaxing it with the learned potential PET-OMat"}, "values": {"refractive_index_at_long_wavelengths": 1.61, "electronic_permittivity": 2.6, "refractive_index_at_589_nm": 1.64, "refractive_index_at_589_nm_by_polarisation": {"across c": 1.64, "along c": 1.65}, "birefringence_at_long_wavelengths": 0.008, "birefringence_at_589_nm": 0.008, "abbe_number": 33, "onset_of_direct_absorption_at_1_per_μm_eV": 6.02, "onset_above_band_gap_eV": 0.05, "onset_of_direct_absorption_at_10_per_μm_eV": 6.09, "direct_absorption_at_589_nm_per_μm": 0, "efficiency_of_an_ideal_solar_cell_0.5_μm_thick_by_direct_absorption_percent": 0.0}, "ground_state": {"method": "r²SCAN", "program": "dft", "energy_above_hull_meV_per_atom": 114, "magnetic_order": "none"}, "notes_on_the_results": {"notes": ["Every transition is moved up by 1.02 eV, which makes the least direct gap 6.02 eV, as in HSE06. The band gap in HSE06 is 5.98 eV, and without phonons nothing is absorbed between the two.", "The transition across r²SCAN's least direct gap, at the zone-boundary point k = (0.5, 0, 0.5), is allowed: its Kane energy 2|p|²/m is 1.39 eV, as a mean over polarisations (2.1 across c and 0.00 along c).", "Some polarisation reaches 1 per μm at 6.02 eV, and at 6.10 eV all of them do, a spread of 0.08 eV. By axis, it is first reached at 6.02 eV across c and 6.10 eV along c.", "Up to 13 eV, the mean ε₂, smoothed, has peaks of 9.0 at 6.4 eV, 2.7 at 8.7 eV, 7.7 at 10.1 eV and 1.2 at 12.1 eV.", "Spin–orbit coupling, which is left out, narrows the least direct gap by 0.12 eV, and may move the onsets by as much."]}, "run_times": {"this_property": ["HSE06 single point with band energies (8 atoms, 50 k-points, bands at 4 k-points): 9 s on 16 vCPUs (Intel Xeon).", "r²SCAN single point with independent-particle optics, 2 runs (8 atoms, 162 k-points): 8 s (1 k-point for the optics, 22 empty bands) and 7.3 min (32 empty bands) on 4 vCPUs (AMD EPYC).", "Together these used 32 vCPU-minutes."]}}